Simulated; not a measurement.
{"property": "XPS core-level shifts at a defect", "host": "β-Ga₂O₃", "formula": "Ga2O3", "space_group": "C2/m", "defect": "Hf on a site of Ga next to Mg on a site of Ga", "symbol": "Hf_Ga–Mg_Ga(0)", "charge": 0, "series": ["Core-level shifts of Hf in β-Ga₂O₃", "Core-level shifts of Mg in β-Ga₂O₃", "Core-level shifts of the host's atoms around a guest on a site of Ga next to Mg on a site of Ga in β-Ga₂O₃"], "method": "Every value is calculated by DFT, and not measured, in the plane-wave PAW program VASP 6.6.1. The cell has 170 sites, on a lattice from r²SCAN in our DFT code, with one mean-value k-point, a cutoff of 410 eV, a finer grid for the density than usual and the PAW files Ga_d_GW, Hf_sv_GW, Mg_GW and O. The start is the lowest state of this charge in an earlier search of many sites, shapes and spins, in r²SCAN and HSE06. Its relaxation is in the meta-GGA r²SCAN, as a closed shell. That state's bonds, charges and core levels are used to choose at most three atoms, within 5.5 Å of the defect. On that structure, r²SCAN, the screened hybrid HSE06 and the GGA PBEsol give each one's binding energy as the difference of two total energies (ΔSCF), without and with a whole core hole. Its electron leaves the cell, the valence electrons relax, and the atoms and the other core electrons are held. The hole has no spin, and there is no spin–orbit coupling. Such an energy holds a constant of the PAW file, so only its shift is given, from a reference in the same supercell. Our own code aligns each cell with the perfect one by its far atoms' core levels, and takes out the potential of a charged defect's images, as Kumagai and Oba's point charges (Phys. Rev. B 89, 195205) in the crystal's calculated static permittivity. Bader charges are from critic2, with the smooth valence density summed in the whole density's basins, so they can differ from all-electron ones. The warm-ups start from neutral atoms' density, which in a charged cell draws a harmless warning from VASP's mixer (BRMIX).", "definitions": "A positive shift is to a higher binding energy. It's that between two peaks of one sample, with one Fermi level, in the limit of few defects. A defect that moves the Fermi level also moves all the peaks together, which isn't counted. A charged defect's own potential is counted, with no screening by free carriers or by a nearby defect of the other sign. The initial-state part is from the Kohn–Sham core level in the ground state, and the screening part is the rest, which is negative where the electrons screen the hole better than at the reference. The final state is the one that an SCF with a closed shell reached, and there are no satellites, widths or intensities. Few atoms lie beside a dilute defect, so a shift doesn't show that its peak could be seen. A small v is a vacancy.", "lab_check": "This method missed its lab check, whose mark was a mean miss of 25%. On 36 shifts of a host's atom with one or two known bonds changed, r²SCAN's mean miss was 0.63 eV, or 56% of the measured shifts' mean size (59% in HSE06 and 52% in PBEsol). Of the 34 that were measured at 0.3 eV or more, it gave 33 the right sign and 1 almost no shift, but it gave the smaller shift of Si–H in silicon the wrong sign. All are lines of O, C, Si, Ge or As, so no metal's line was checked, and none was measured at a lone defect in a bulk crystal. They are of the same bond at a surface, at an interface or in a film, where its strain, screening and charge differ. Our shift was too large in 13 of the 14 where our defect was charged (mostly O–H), and too small in 15 of the 22 where it was neutral. On 6 shifts between two forms of a guest, mostly in heavily doped or implanted samples, r²SCAN's mean miss was 2.55 eV (89%), with every sign right. Most of that miss is from two shifts in SiO₂ between forms of opposite charge, which it made about 2.5 times too large.", "known_error": "In our tests in r²SCAN, a cell about twice as large moved 35 shifts at 16 charged defects by a mean 0.02 eV (1.5% of their mean size) and at most 0.08, and 12 shifts at 6 neutral ones by a mean 0.04 eV (6%) and at most 0.15, at a deep defect in silicon. A cutoff of 600 eV with harder PAW files for the light elements moved 20 shifts by a mean 0.01 eV (0.7%). Like atoms' core levels in the perfect cells differ by up to 0.04 eV, and mostly by under 0.01, so a shift of under 0.1 eV means little. Searching 61 defects again, with three times the random moves, found a lower state at 7 of their 183 stable charges (4%).", "notes": ["In our tests on a few gas molecules, this PAW file for Hf, with its frozen core, made Hf 4f shifts from the HfO₂ molecule's line about 0.3 eV (19%) larger than all-electron ΔSCF's in PySCF.", "In our test on one pair of gas molecules, the frozen core of this PAW file for Mg made the Mg 2p shift 13% larger than all-electron ΔSCF's in PySCF."], "lines": [{"line": "Hf 4f", "atom": "Hf1", "which": "the defect's own Hf", "neighbours_in_r²SCAN": "6 O at 1.97 to 2.19 Å", "Bader_charge_in_r²SCAN_e": 2.64, "against": "the line of Hf_Ga(+1) in the same crystal", "shift_eV": {"r²SCAN": -0.53, "HSE06": -0.54, "PBEsol": -0.51}, "agreement_between_methods": "The three methods agree on the sign. They span 0.03 eV, or 6% of their mean size.", "parts_in_r²SCAN_eV": {"initial_state": -0.55, "screening": 0.02}, "alignment_and_images_included_in_r²SCAN_eV": -0.33, "reference_sites_in_r²SCAN": [{"neighbours": "6 O at 2.01 to 2.15 Å", "Bader_charge_e": 2.65}]}, {"line": "Mg 2p", "atom": "Mg2", "which": "the defect's own Mg", "neighbours_in_r²SCAN": "6 O at 1.99 to 2.19 Å", "Bader_charge_in_r²SCAN_e": 1.69, "against": "the line of Mg_Ga(-1) in the same crystal", "shift_eV": {"r²SCAN": 0.54, "HSE06": 0.55, "PBEsol": 0.53}, "agreement_between_methods": "The three methods agree on the sign. They span 0.02 eV, or 4% of their mean size.", "parts_in_r²SCAN_eV": {"initial_state": 0.55, "screening": -0.01}, "alignment_and_images_included_in_r²SCAN_eV": 0.37, "reference_sites_in_r²SCAN": [{"neighbours": "6 O at 1.99 to 2.14 Å", "Bader_charge_e": 1.69}]}, {"line": "O 1s", "atom": "O10", "which": "the O whose bonds the defect changes most, or one of several such, which is on or near a site of its own, 2.1 Å from the nearest part of the defect", "neighbours_in_r²SCAN": "2 Ga at 1.86 to 2.02 Å, 1 Hf at 2.10 Å and 1 Mg at 2.19 Å", "Bader_charge_in_r²SCAN_e": -1.36, "against": "the line of O on the same kind of site in the perfect crystal", "shift_eV": {"r²SCAN": -0.02, "HSE06": -0.01, "PBEsol": -0.03}, "shift_from_the_mean_line_of_all_its_sites_eV": {"r²SCAN": 0.09, "HSE06": 0.09, "PBEsol": 0.08}, "agreement_between_methods": "The three methods agree that it's within 0.1 eV of zero. They span 0.02 eV.", "parts_in_r²SCAN_eV": {"initial_state": -0.2, "screening": 0.18}, "alignment_and_images_included_in_r²SCAN_eV": 0.04, "reference_sites_in_r²SCAN": [{"is_this_atom's": true, "share": 0.33, "neighbours": "4 Ga at 1.87 to 2.08 Å", "Bader_charge_e": -1.31, "shift_from_the_mean_eV": 0.1}, {"share": 0.33, "neighbours": "3 Ga at 1.84 to 1.94 Å", "Bader_charge_e": -1.3, "shift_from_the_mean_eV": 0.12}, {"share": 0.33, "neighbours": "3 Ga at 1.84 to 1.94 Å", "Bader_charge_e": -1.3, "shift_from_the_mean_eV": -0.22}]}], "structure_in_r²SCAN": {"shape": "One Hf lies on a 6-fold site of Ga, with 6 O at 1.97 to 2.19 Å. One Mg lies on a 6-fold site of Ga, with 6 O at 1.99 to 2.19 Å. Those two atoms are 3.08 Å apart. The site of Ga that holds Hf is of kind 2 of 2, which has 6 O at 1.94 to 2.07 Å in the perfect crystal. The site of Ga that holds Mg is of kind 2 of 2, which has 6 O at 1.94 to 2.07 Å in the perfect crystal.", "largest_force_eV_per_Å": 0.03, "triplet_above_the_closed_shell_at_this_structure_and_k_point_eV": 3.65, "nearest_and_most_shifted_atoms": {"columns": "atom, x, y and z (Å from the defect's middle), Bader charge (e), and initial-state shift (eV; Ga 2p, Hf 4f, Mg 2p and O 1s) from its own site in the perfect crystal, or for one of the defect's own atoms from its reference", "rows": ["Hf1 -0.008 1.540 -0.034 +2.64 -0.55", "Mg2 0.008 -1.540 0.034 +1.69 +0.55", "O3 0.401 0.037 -1.239 -1.33 -0.14", "O4 0.418 -3.070 -1.166 -1.35 -0.75", "O5 -1.946 -1.445 -0.337 -1.34 -0.61", "O6 -2.015 1.575 -0.345 -1.31 +0.27", "O7 0.348 3.183 -1.192 -1.31 +0.27", "O8 1.941 -1.448 0.768 -1.35 -0.45", "O9 -0.143 -3.055 1.453 -1.35 -0.48", "O10 -0.145 0.093 1.481 -1.36 -0.20", "O11 1.972 1.605 0.708 -1.34 +0.03", "O12 -0.156 3.144 1.447 -1.34 +0.08", "Ga13 0.017 -4.502 0.020 +2.00 -0.26", "Ga14 1.726 -2.986 2.109 +2.00 -0.15", "Ga15 -0.005 4.685 0.033 +2.00 +0.18", "Ga16 1.763 0.015 2.146 +2.00 +0.01", "Ga17 -0.096 -3.009 -2.895 +1.90 -0.20"]}, "references": {"Hf_Ga(+1)": "One Hf lies on a 6-fold site of Ga, with 6 O at 2.01 to 2.15 Å. The site of Ga that holds Hf is of kind 2 of 2, which has 6 O at 1.94 to 2.07 Å in the perfect crystal.", "Mg_Ga(-1)": "One Mg lies on a 6-fold site of Ga, with 6 O at 1.99 to 2.14 Å. The site of Ga that holds Mg is of kind 2 of 2, which has 6 O at 1.94 to 2.07 Å in the perfect crystal."}, "primitive_cell_Å": ["0.0000 3.0398 0.0000", "-1.3888 0.0000 5.6410", "6.1283 -1.5199 0.0022"], "supercell_matrix": [[-2, -2, -1], [-4, 1, 0], [1, -1, -2]], "nearest_image_Å": 12.6}, "run_times": ["r²SCAN relaxation in VASP, with core levels and a triplet's single point, 3 runs (170 atoms): 1,563 to 2,393 s each on 16 vCPUs (AMD EPYC, Intel Xeon).", "r²SCAN relaxation of the perfect cell in VASP, with core levels (170 atoms): 1,010 s on 16 vCPUs (AMD EPYC).", "r²SCAN single point in VASP, and its Bader charges in critic2, 4 runs (170 atoms): 614 to 828 s each on 16 vCPUs (AMD EPYC, Intel Xeon).", "r²SCAN single points without a core hole and with each, in VASP, from a semilocal warm-up, 4 runs (170 atoms): 1,127 to 2,215 s each on 16 vCPUs (AMD EPYC).", "HSE06 single point without a core hole, in VASP, from a semilocal warm-up, 4 runs (170 atoms): 2,408 to 3,511 s each on 16 vCPUs (AMD EPYC).", "HSE06 single point with a core hole, in VASP, from a semilocal warm-up, 8 runs (170 atoms): 2,628 to 3,534 s each on 16 vCPUs (AMD EPYC, Intel Xeon).", "PBEsol single points without a core hole and with each, in VASP, from a semilocal warm-up, 4 runs (170 atoms): 712 to 1,406 s each on 16 vCPUs (AMD EPYC).", "PBEsol single point without a core hole, in VASP, from a semilocal warm-up (170 atoms): 371 s on 16 vCPUs (AMD EPYC)."]}